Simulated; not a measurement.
{"formula": "NaInO2", "space_group": "R-3m", "property": "quasiparticle band gap", "method": {"name": "G₀W₀ from r²SCAN, without phonons or spin–orbit coupling, but for the values that name the coupling", "program": "dft", "known_error": "In our tests on 25 oxides such as SnO₂, CaO and LaAlO₃, G₀W₀ from r²SCAN missed 12 measured band gaps by 0.4 eV on average, either way, and lay 0.3 above 13 edges of absorption."}, "notes": ["For the gap with spin–orbit coupling, each band edge is moved as the coupling moves it in r²SCAN.", "Excitons absorb light below this gap: by some tens of meV in a covalent semiconductor, by up to several tenths of an eV in an oxide, and by 1 to 4 eV where molecular ions or separate groups, such as NO₂⁻ or VO₄³⁻, hold them.", "The DFT code gives the quasiparticle levels, and our own scripts extrapolate them in plane waves and k-points and interpolate them onto a denser mesh of k-points.", "Coordinates of k are in the reciprocal axes of the conventional cell."], "caution": "The crystal's structure or ground state is in some doubt; see the notes after the results.", "structure": {"cell": {"a": 3.241, "c": 16.317}, "sites": [["Na", "3a", 0, 0, 0], ["In", "3b", 0, 0, 0.5], ["O", "6c", 0, 0, 0.2381]], "relaxed_in": "r²SCAN", "starting_structure": "a calculated one from the Materials Project"}, "values": {"band_gap_eV": 4.23, "gap_type": "indirect", "valence_top_at": "zone-boundary point k = (0, 0, 1.5)", "conduction_bottom_at": "Γ", "least_direct_gap_eV": 4.31, "least_direct_gap_at": "Γ", "numerical_error_eV": 0.07, "quasiparticle_weight_at_valence_top": 0.76, "quasiparticle_weight_at_conduction_bottom": 0.84, "gap_between_the_same_states_in_r²SCAN_eV": 2.69, "gap_between_the_same_states_with_bare_exchange_eV": 11.1, "band_gap_with_spin_orbit_eV": 4.23, "least_direct_gap_with_spin_orbit_eV": 4.31}, "measured": ["Measured: band gap 3.9 eV (rhombohedral delafossite, powder, diffuse reflectance spectroscopy).", "Measured: band gap 3.85 eV (powder, diffuse reflectance).", "Measured: band gap 3.9 eV (powder)."], "ground_state": {"method": "r²SCAN", "program": "dft", "energy_above_hull_meV_per_atom": 0, "band_gap_eV": 2.69, "magnetic_order": "none"}, "notes_on_the_results": {"notes": ["On 108 k-points, with the screening and the empty bands cut off at 100 eV, G₀W₀'s gap is an unconverged 3.78 eV. Extrapolating the mesh, from 50 and 108 points, changes that by 0.00 eV. Extrapolating the basis, by runs with harder PAW files and cutoffs of up to 400 eV on a coarser mesh, and by a remainder that is fitted to higher cutoffs in small cells, changes it by +0.45 eV. The numerical error is about ±0.07 eV, mostly from the basis.", "Spin–orbit coupling changes r²SCAN's gap by under 0.02 eV.", "The remaining notes are on the crystal's structure and ground state.", "Learned potentials relaxed some other structures of this formula and put them higher, and DFT didn't calculate them, so one may still be lower."]}, "run_times": {"this_property": ["G₀W₀@r²SCAN quasiparticle energies with their ground state, 6 runs (4 atoms): from 4 s (16 k-points, 129 bands, 100 eV screening cutoff) to 15 s (16 k-points, 920 bands, 400 eV screening cutoff) on 4 vCPUs (AMD EPYC), summing to 43 s.", "r²SCAN single point with band energies (4 atoms, 196 k-points, bands at 24 k-points): 3 s on 4 vCPUs (AMD EPYC).", "r²SCAN+SOC single point with band energies (4 atoms, 196 k-points, with a search for the band edges over many further k-points): 7 s on 4 vCPUs (AMD EPYC).", "Together these used 3.5 vCPU-minutes."]}}